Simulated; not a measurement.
{"series": "Core levels after adsorption of the methylaluminium chlorides on bare α-quartz SiO₂(0001), closed by siloxane bridges", "what_changes": "the number of Cl", "about": "These values are gathered from the members' own records, and the series may have further members that aren't given here. A pair of members is compared in the methods that have both. The methods disagree on it if two put it in opposite orders, each by more than any stated margin, and it's otherwise too close to tell if one is within that margin. Signs are counted likewise. A percentage is null where the mean size is within the margin. Agreement between methods doesn't show that they're right.", "quantities": [{"quantity": "Al 2p3/2 binding energy from the clean face's vacuum level, in eV", "methods_and_checks": ["Plane-wave PAW DFT in VASP 6.6.1, as the difference of total energies with and without a core hole, corrected on a surface for the hole's periodic images. Each functional takes the same structure, which r²SCAN+rVV10 in our DFT code relaxed, mostly from a learned potential's proposal. Each element's binding energies are tied to one measured line, so the functionals' agreement on their size shows little, and it's their changes between members that test them. The runs have a frozen core, and on our test molecules r²SCAN's 2p shifts of Al, Si, P and S were on average 6 to 7% larger than all-electron PySCF's, by up to 0.6 eV, and some metals' were off by as large a share or more. A small shift whose initial- and final-state parts nearly cancel can be off by a larger one. A member with unlike atoms of an element gives the sort that its note names. Unless the quantity names an element, that atom can be of another element from one member to the next, as the one that binds comes first. Outside metals each face has its own zero, its vacuum level, so a change of binding energy between faces includes that of their potentials, and spectra wouldn't show it as it stands. Members can differ in their site and coverage, and their own records have the known errors."], "members": [{"member": "AlMe2Cl", "note": "2p3/2 of Al in AlMe2Cl, bonded to 2 C and Cl, and to O of the surface; its sort is unchecked against measurements", "r²SCAN": 79.03, "HSE06": 79.0, "PBEsol": 78.89}, {"member": "AlCl3", "note": "2p3/2 of Al in AlCl3, bonded to 3 Cl, and to O of the surface; its sort is unchecked against measurements", "r²SCAN": 80.83, "HSE06": 80.8, "PBEsol": 80.55}], "agreement": {"margin": 0.1, "all methods": {"on_each_member's_sign": {"agree": 2, "disagree": 0}, "on_each_pair's_order": {"agree": 1, "disagree": 0}}, "HSE06 against r²SCAN": {"on_each_member's_sign": {"agree": 2, "disagree": 0}, "on_each_pair's_order": {"agree": 1, "disagree": 0}, "mean_difference": -0.03, "mean_absolute_difference_as_percent_of_the_mean_size": 0.0, "mean_absolute_difference_in_changes_between_members_as_percent_of_their_mean_size": 0.0}, "PBEsol against r²SCAN": {"on_each_member's_sign": {"agree": 2, "disagree": 0}, "on_each_pair's_order": {"agree": 1, "disagree": 0}, "mean_difference": -0.21, "mean_absolute_difference_as_percent_of_the_mean_size": 0.3, "mean_absolute_difference_in_changes_between_members_as_percent_of_their_mean_size": 7.8}}}, {"quantity": "shift of the named atom's line from the free molecule's, in eV", "methods_and_checks": ["Plane-wave PAW DFT in VASP 6.6.1, as the difference of total energies with and without a core hole, corrected on a surface for the hole's periodic images. Each functional takes the same structure, which r²SCAN+rVV10 in our DFT code relaxed, mostly from a learned potential's proposal. Each element's binding energies are tied to one measured line, so the functionals' agreement on their size shows little, and it's their changes between members that test them. The runs have a frozen core, and on our test molecules r²SCAN's 2p shifts of Al, Si, P and S were on average 6 to 7% larger than all-electron PySCF's, by up to 0.6 eV, and some metals' were off by as large a share or more. A small shift whose initial- and final-state parts nearly cancel can be off by a larger one. A member with unlike atoms of an element gives the sort that its note names. Unless the quantity names an element, that atom can be of another element from one member to the next, as the one that binds comes first. Outside metals each face has its own zero, its vacuum level, so a change of binding energy between faces includes that of their potentials, and spectra wouldn't show it as it stands. Members can differ in their site and coverage, and their own records have the known errors."], "members": [{"member": "AlMe2Cl", "note": "2p3/2 of Al in AlMe2Cl, bonded to 2 C and Cl, and to O of the surface; counted from free AlMe2Cl's Al bonded to 2 C and Cl; its sort is unchecked against measurements", "r²SCAN": -1.42, "HSE06": -1.44, "PBEsol": -1.48}, {"member": "AlCl3", "note": "2p3/2 of Al in AlCl3, bonded to 3 Cl, and to O of the surface; counted from free AlCl3's Al bonded to 3 Cl; its sort is unchecked against measurements", "r²SCAN": -1.81, "HSE06": -1.84, "PBEsol": -1.85}], "agreement": {"margin": 0.1, "all methods": {"on_each_member's_sign": {"agree": 2, "disagree": 0}, "on_each_pair's_order": {"agree": 1, "disagree": 0}}, "HSE06 against r²SCAN": {"on_each_member's_sign": {"agree": 2, "disagree": 0}, "on_each_pair's_order": {"agree": 1, "disagree": 0}, "mean_difference": -0.025, "mean_absolute_difference_as_percent_of_the_mean_size": 1.5, "mean_absolute_difference_in_changes_between_members_as_percent_of_their_mean_size": 2.6}, "PBEsol against r²SCAN": {"on_each_member's_sign": {"agree": 2, "disagree": 0}, "on_each_pair's_order": {"agree": 1, "disagree": 0}, "mean_difference": -0.05, "mean_absolute_difference_as_percent_of_the_mean_size": 3.1, "mean_absolute_difference_in_changes_between_members_as_percent_of_their_mean_size": 5.1}}}, {"quantity": "Cl 2p3/2 binding energy from the clean face's vacuum level, in eV", "methods_and_checks": ["Plane-wave PAW DFT in VASP 6.6.1, as the difference of total energies with and without a core hole, corrected on a surface for the hole's periodic images. Each functional takes the same structure, which r²SCAN+rVV10 in our DFT code relaxed, mostly from a learned potential's proposal. Each element's binding energies are tied to one measured line, so the functionals' agreement on their size shows little, and it's their changes between members that test them. The runs have a frozen core, and on our test molecules r²SCAN's 2p shifts of Al, Si, P and S were on average 6 to 7% larger than all-electron PySCF's, by up to 0.6 eV, and some metals' were off by as large a share or more. A small shift whose initial- and final-state parts nearly cancel can be off by a larger one. A member with unlike atoms of an element gives the sort that its note names. Unless the quantity names an element, that atom can be of another element from one member to the next, as the one that binds comes first. Outside metals each face has its own zero, its vacuum level, so a change of binding energy between faces includes that of their potentials, and spectra wouldn't show it as it stands. Members can differ in their site and coverage, and their own records have the known errors."], "members": [{"member": "AlMe2Cl", "note": "2p3/2 of Cl in AlMe2Cl, bonded to Al; its sort is unchecked against measurements", "r²SCAN": 204.01, "HSE06": 203.98, "PBEsol": 204.01}, {"member": "AlCl3", "note": "2p3/2 of Cl in AlCl3, bonded to Al; its sort is unchecked against measurements", "r²SCAN": 204.5, "HSE06": 204.5, "PBEsol": 204.51}], "agreement": {"margin": 0.1, "all methods": {"on_each_member's_sign": {"agree": 2, "disagree": 0}, "on_each_pair's_order": {"agree": 1, "disagree": 0}}, "HSE06 against r²SCAN": {"on_each_member's_sign": {"agree": 2, "disagree": 0}, "on_each_pair's_order": {"agree": 1, "disagree": 0}, "mean_difference": -0.015, "mean_absolute_difference_as_percent_of_the_mean_size": 0.0, "mean_absolute_difference_in_changes_between_members_as_percent_of_their_mean_size": 6.1}, "PBEsol against r²SCAN": {"on_each_member's_sign": {"agree": 2, "disagree": 0}, "on_each_pair's_order": {"agree": 1, "disagree": 0}, "mean_difference": 0.005, "mean_absolute_difference_as_percent_of_the_mean_size": 0.0, "mean_absolute_difference_in_changes_between_members_as_percent_of_their_mean_size": 2.0}}}, {"quantity": "shift from the substrate's own line, of a surface atom that the species has changed, in eV", "methods_and_checks": ["Plane-wave PAW DFT in VASP 6.6.1, as the difference of total energies with and without a core hole, corrected on a surface for the hole's periodic images. Each functional takes the same structure, which r²SCAN+rVV10 in our DFT code relaxed, mostly from a learned potential's proposal. Each element's binding energies are tied to one measured line, so the functionals' agreement on their size shows little, and it's their changes between members that test them. The runs have a frozen core, and on our test molecules r²SCAN's 2p shifts of Al, Si, P and S were on average 6 to 7% larger than all-electron PySCF's, by up to 0.6 eV, and some metals' were off by as large a share or more. A small shift whose initial- and final-state parts nearly cancel can be off by a larger one. A member with unlike atoms of an element gives the sort that its note names. Unless the quantity names an element, that atom can be of another element from one member to the next, as the one that binds comes first. Outside metals each face has its own zero, its vacuum level, so a change of binding energy between faces includes that of their potentials, and spectra wouldn't show it as it stands. Members can differ in their site and coverage, and their own records have the known errors."], "members": [{"member": "AlMe2Cl", "note": "1s of surface O bonded to 2 Si, and to Al of the species; its sort is unchecked against measurements", "r²SCAN": 0.76, "HSE06": 0.76, "PBEsol": 0.71}, {"member": "AlCl3", "note": "1s of surface O bonded to 2 Si, and to Al of the species; its sort is unchecked against measurements", "r²SCAN": 1.25, "HSE06": 1.25, "PBEsol": 1.18}], "agreement": {"margin": 0.1, "all methods": {"on_each_member's_sign": {"agree": 2, "disagree": 0}, "on_each_pair's_order": {"agree": 1, "disagree": 0}}, "HSE06 against r²SCAN": {"on_each_member's_sign": {"agree": 2, "disagree": 0}, "on_each_pair's_order": {"agree": 1, "disagree": 0}, "mean_difference": 0.0, "mean_absolute_difference_as_percent_of_the_mean_size": 0.0, "mean_absolute_difference_in_changes_between_members_as_percent_of_their_mean_size": 0.0}, "PBEsol against r²SCAN": {"on_each_member's_sign": {"agree": 2, "disagree": 0}, "on_each_pair's_order": {"agree": 1, "disagree": 0}, "mean_difference": -0.06, "mean_absolute_difference_as_percent_of_the_mean_size": 6.0, "mean_absolute_difference_in_changes_between_members_as_percent_of_their_mean_size": 4.1}}}]}